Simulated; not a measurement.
{"formula": "GeTeSe", "space_group": "Immm", "property": "plasma frequency and Fermi velocity", "method": {"name": "r²SCAN+rVV10", "program": "The DFT code and BoltzTraP2 26.3.1", "known_error": "In our tests on 28 metals, its plasma frequencies missed the measured ones by 13% in the median and were mostly too high, most of all in the magnets Fe and FeSn, at 1.7 and 2.6 times the measured."}, "notes": ["The sums over the Fermi surface are at 300 K, without spin–orbit coupling. The plasma frequency is Drude's, unscreened. All electrons are taken to have one mean free path λ, which isn't calculated. Correlations that make electrons heavier are left out."], "caution": "Some of these results are doubtful; see the notes after them.", "values": {"plasma_frequency_eV": 2.28, "rms_fermi_velocity_1e5_m_per_s": 5.02, "resistivity_times_mean_free_path_1e-16_ohm_m2": 50.5, "lowest_plasma_frequency_eV": 1.57, "highest_plasma_frequency_eV": 3.15, "resistivity_times_mean_free_path_along_best_axis_1e-16_ohm_m2": 26.2, "resistivity_times_mean_free_path_along_worst_axis_1e-16_ohm_m2": 102}, "structure": {"cell": {"a": 3.752, "b": 7.76, "c": 12.373}, "sites": [["Ge", "4i", 0, 0, 0.1351], ["Te", "4g", 0, 0.2572, 0], ["Se", "4j", 0.5, 0, 0.2585]], "relaxed_in": "r²SCAN+rVV10", "starting_structure": "a calculated one from the Alexandria database"}, "ground_state": {"method": "r²SCAN+rVV10", "program": "dft", "energy_above_hull_meV_per_atom": 65, "magnetic_order": "none"}, "notes_on_the_results": {"notes": ["The plasma frequency is 3.15 eV along a, 1.81 along c and 1.57 along b, with a root mean square of 2.28. On their own k-mesh, these sums have 0.24 states per eV and atom at the Fermi level.", "The resistivity times λ is 26.2 × 10⁻¹⁶ Ω m² along a, 87.1 along c and 102 along b, with a harmonic mean of 50.5.", "A check of the slopes at some points suggests that the interpolation makes the plasma frequency about 3% too low."]}, "run_times": {"this_property": ["r²SCAN+rVV10 single point with band energies (6 atoms, 288 k-points, bands at 77 k-points): 18 s on 4 vCPUs (AMD EPYC).", "r²SCAN+rVV10 single point with band energies, 14 runs (6 atoms, 288 k-points): from 8 s (bands at 192 k-points) to 41 s (bands at 2,459 k-points) on 16 vCPUs (AMD EPYC), summing to 5.2 min.", "BoltzTraP2, band interpolation and Boltzmann transport, 4 runs (6 atoms, 4 bands): from 3 s (77 irreducible k-points) to 9 s (1,319 irreducible k-points) on 4 vCPUs (AMD EPYC), summing to 18 s.", "BoltzTraP2, band interpolation and Boltzmann transport, 2 runs (6 atoms, 4 bands): 43 s (3,789 irreducible k-points) and 4.5 min (9,837 irreducible k-points) on 32 vCPUs (AMD EPYC).", "Together these used 4.2 vCPU-hours."]}}